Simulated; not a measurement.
{"series": "XPS shifts: oxygen vacancies in amorphous In–Ga–Zn oxide (In:Ga:Zn = 1:3:6)", "what_changes": "the site", "about": "These values are gathered from the members' own records, and the series may have further members that aren't given here. A pair of members is compared in the methods that have both. The methods disagree on it if two put it in opposite orders, each by more than any stated margin, and it's otherwise too close to tell if one is within that margin. Signs are counted likewise. A percentage is null where the mean size is within the margin. Agreement between methods doesn't show that they're right.", "quantities": [{"quantity": "the change from the perfect film in the mean initial-state shift of the O within 4 Å of the defect at charge 0, in eV", "methods_and_checks": ["Plane-wave PAW DFT in VASP 6.6.1, with the potentials In_d, Ga_d_GW, Zn, O and H, at 450 eV, in a periodic amorphous cell of about 72 metal atoms, made self-consistent at the one k-point (¼, ¼, ¼). Each run begins with a rough one in PBEsol, which in a charged cell gives a BRMIX warning, as it starts from neutral atoms. Every run is a single point at a structure that r²SCAN relaxed in our DFT code, in a cell that a learned potential had quenched. A defect's structure is a minimum from a search about one site. It needn't be the lowest there, nor its charge the stable one. Its O are matched to the perfect film's by the least movement, which also names any vacant site, and a distance from the defect is from the nearest of that site and its H. r²SCAN and LAK are meta-GGAs, and HSE06 is a screened hybrid. A shift is a core electron's binding energy, as XPS sees it, less its element's mean in the perfect cell. An initial-state shift has no hole, and is that of the depth of r²SCAN's 1s level, for the metals too. A shift with the hole comes from the cost in total energy of taking an electron from one atom's O 1s, In 3d, Ga 2p or Zn 2p shell and out of the cell, while the valence electrons relax, without spin, and the atoms and the other core electrons are held. That cost less the 1s level's depth is set against its mean over eight O, or two atoms of that metal, drawn at random from the perfect cell, and the difference is added to the initial-state shift. A defect's cell is aligned with the perfect one on the levels of the half of the atoms that lie furthest from the defect. The atoms described are any hydroxyl's O, the nearest metal to any H on metal and, where electrons are trapped, the nearby metal or pair of metals whose spheres gain most s electrons in r²SCAN. Beside an H, those must also match the metals that hold the electrons in our DFT code. If that leaves no O or no metal, the most changed one is added, which is that within 4 Å whose 1s level the defect moves most, up or down. In, Ga and Zn count as bonded to O within 2.65, 2.35 and 2.5 Å, and to H within 2.45, 2.2 and 2.25, and H to O within 1.3. An initial-state shift can have the wrong sign beside a defect: in our first 450 or so defects, r²SCAN's hole added 0.4 to 1.0 eV at a hydroxyl, and took 0.3 to 1.0 eV from a metal with trapped electrons, 0.2 ± 0.1 from a hydride's metal and 0.1 ± 0.2 from an O beside a vacancy. The few drawn atoms leave the zero of the shifts with a hole unsure by about 0.04 eV, or 8% of a shift of 0.5 eV. In five defects' cells, a cutoff of 600 eV or four k-points moved r²SCAN's shifts by at most 0.01 eV, or 2% of their mean size. Between gases, such shifts were within about 5% of those of PySCF with all electrons, though each metal had only two or three gases. No larger cell was tried, and no second code has repeated a film. Against hydroxyls' measured O 1s shifts in eight crystalline hydroxides and oxyhydroxides, r²SCAN's were 14% (0.16 eV) off on average, mostly too small, which passes our bar of 25%. LAK's and HSE06's were 12% off. In amorphous InGaZnO₄, ZnGa₂O₄ and ZnAl₂O₄, seven separations of O 1s from a metal's line, less the same in that metal's own oxide, were 92% (0.23 eV) off in r²SCAN, which misses that bar, though the sources themselves scatter by 0.1 to 0.3 eV. The shifts of metal–metal bonds in GaSe and InSe had the right sign and were 33% too small, but are too few for a test. No shift at a vacancy or a hydride was checked."], "members": [{"member": "cell 1, site 138", "r²SCAN": -0.09}, {"member": "cell 1, site 139", "r²SCAN": 0.01}, {"member": "cell 1, site 88", "r²SCAN": 0.03}, {"member": "cell 1, site 99", "r²SCAN": 0.04}, {"member": "cell 2, site 124", "r²SCAN": -0.05}, {"member": "cell 2, site 127", "r²SCAN": 0.0}, {"member": "cell 2, site 146", "r²SCAN": 0.0}, {"member": "cell 2, site 80", "r²SCAN": 0.0}, {"member": "cell 3, site 112", "r²SCAN": 0.04}, {"member": "cell 3, site 120", "r²SCAN": 0.04}, {"member": "cell 3, site 127", "r²SCAN": 0.03}, {"member": "cell 3, site 132", "note": "Its form leaves a lasting rearrangement of the film.", "r²SCAN": -0.21}, {"member": "cell 4, site 107", "note": "Its form leaves a lasting rearrangement of the film.", "r²SCAN": -0.01}, {"member": "cell 4, site 108", "note": "Its form lies over another that a wider search found at its site.", "r²SCAN": 0.01}, {"member": "cell 4, site 108, from a later search", "r²SCAN": 0.04}, {"member": "cell 4, site 70", "note": "Its form leaves a lasting rearrangement of the film.", "r²SCAN": -0.16}, {"member": "cell 4, site 91", "note": "Its form is shallow in r²SCAN, and may ionise in a larger cell.", "r²SCAN": 0.09}, {"member": "cell 5, site 100", "note": "Its form is shallow in r²SCAN, and may ionise in a larger cell.", "r²SCAN": 0.0}, {"member": "cell 5, site 106", "r²SCAN": -0.04}, {"member": "cell 5, site 107", "r²SCAN": -0.06}, {"member": "cell 5, site 132", "r²SCAN": 0.04}, {"member": "cell 6, site 112", "r²SCAN": 0.04}, {"member": "cell 6, site 124", "r²SCAN": 0.05}, {"member": "cell 6, site 73", "r²SCAN": -0.06}, {"member": "cell 6, site 96", "note": "Its form is shallow in r²SCAN, and may ionise in a larger cell.", "r²SCAN": 0.05}, {"member": "cell 7, site 102", "r²SCAN": -0.06}, {"member": "cell 7, site 151"}, {"member": "cell 7, site 73", "r²SCAN": -0.07}, {"member": "cell 7, site 91", "r²SCAN": 0.02}, {"member": "cell 8, site 103", "r²SCAN": 0.14}, {"member": "cell 8, site 110", "note": "Its form leaves a lasting rearrangement of the film."}, {"member": "cell 8, site 132", "r²SCAN": -0.04}, {"member": "cell 8, site 78", "r²SCAN": 0.03}]}, {"quantity": "the change from the perfect film in the number of the cell's O with an initial-state shift of over +0.8 eV at charge 0", "methods_and_checks": ["Plane-wave PAW DFT in VASP 6.6.1, with the potentials In_d, Ga_d_GW, Zn, O and H, at 450 eV, in a periodic amorphous cell of about 72 metal atoms, made self-consistent at the one k-point (¼, ¼, ¼). Each run begins with a rough one in PBEsol, which in a charged cell gives a BRMIX warning, as it starts from neutral atoms. Every run is a single point at a structure that r²SCAN relaxed in our DFT code, in a cell that a learned potential had quenched. A defect's structure is a minimum from a search about one site. It needn't be the lowest there, nor its charge the stable one. Its O are matched to the perfect film's by the least movement, which also names any vacant site, and a distance from the defect is from the nearest of that site and its H. r²SCAN and LAK are meta-GGAs, and HSE06 is a screened hybrid. A shift is a core electron's binding energy, as XPS sees it, less its element's mean in the perfect cell. An initial-state shift has no hole, and is that of the depth of r²SCAN's 1s level, for the metals too. A shift with the hole comes from the cost in total energy of taking an electron from one atom's O 1s, In 3d, Ga 2p or Zn 2p shell and out of the cell, while the valence electrons relax, without spin, and the atoms and the other core electrons are held. That cost less the 1s level's depth is set against its mean over eight O, or two atoms of that metal, drawn at random from the perfect cell, and the difference is added to the initial-state shift. A defect's cell is aligned with the perfect one on the levels of the half of the atoms that lie furthest from the defect. The atoms described are any hydroxyl's O, the nearest metal to any H on metal and, where electrons are trapped, the nearby metal or pair of metals whose spheres gain most s electrons in r²SCAN. Beside an H, those must also match the metals that hold the electrons in our DFT code. If that leaves no O or no metal, the most changed one is added, which is that within 4 Å whose 1s level the defect moves most, up or down. In, Ga and Zn count as bonded to O within 2.65, 2.35 and 2.5 Å, and to H within 2.45, 2.2 and 2.25, and H to O within 1.3. An initial-state shift can have the wrong sign beside a defect: in our first 450 or so defects, r²SCAN's hole added 0.4 to 1.0 eV at a hydroxyl, and took 0.3 to 1.0 eV from a metal with trapped electrons, 0.2 ± 0.1 from a hydride's metal and 0.1 ± 0.2 from an O beside a vacancy. The few drawn atoms leave the zero of the shifts with a hole unsure by about 0.04 eV, or 8% of a shift of 0.5 eV. In five defects' cells, a cutoff of 600 eV or four k-points moved r²SCAN's shifts by at most 0.01 eV, or 2% of their mean size. Between gases, such shifts were within about 5% of those of PySCF with all electrons, though each metal had only two or three gases. No larger cell was tried, and no second code has repeated a film. Against hydroxyls' measured O 1s shifts in eight crystalline hydroxides and oxyhydroxides, r²SCAN's were 14% (0.16 eV) off on average, mostly too small, which passes our bar of 25%. LAK's and HSE06's were 12% off. In amorphous InGaZnO₄, ZnGa₂O₄ and ZnAl₂O₄, seven separations of O 1s from a metal's line, less the same in that metal's own oxide, were 92% (0.23 eV) off in r²SCAN, which misses that bar, though the sources themselves scatter by 0.1 to 0.3 eV. The shifts of metal–metal bonds in GaSe and InSe had the right sign and were 33% too small, but are too few for a test. No shift at a vacancy or a hydride was checked."], "members": [{"member": "cell 1, site 138", "r²SCAN": -1.0}, {"member": "cell 1, site 139", "r²SCAN": 0.0}, {"member": "cell 1, site 88", "r²SCAN": -1.0}, {"member": "cell 1, site 99", "r²SCAN": 0.0}, {"member": "cell 2, site 124", "r²SCAN": 1.0}, {"member": "cell 2, site 127", "r²SCAN": 0.0}, {"member": "cell 2, site 146", "r²SCAN": 1.0}, {"member": "cell 2, site 80", "r²SCAN": 0.0}, {"member": "cell 3, site 112", "r²SCAN": 0.0}, {"member": "cell 3, site 120", "r²SCAN": 0.0}, {"member": "cell 3, site 127", "r²SCAN": 0.0}, {"member": "cell 3, site 132", "note": "Its form leaves a lasting rearrangement of the film.", "r²SCAN": 1.0}, {"member": "cell 4, site 107", "note": "Its form leaves a lasting rearrangement of the film.", "r²SCAN": 3.0}, {"member": "cell 4, site 108", "note": "Its form lies over another that a wider search found at its site.", "r²SCAN": 0.0}, {"member": "cell 4, site 108, from a later search", "r²SCAN": 0.0}, {"member": "cell 4, site 70", "note": "Its form leaves a lasting rearrangement of the film.", "r²SCAN": 2.0}, {"member": "cell 4, site 91", "note": "Its form is shallow in r²SCAN, and may ionise in a larger cell.", "r²SCAN": 1.0}, {"member": "cell 5, site 100", "note": "Its form is shallow in r²SCAN, and may ionise in a larger cell.", "r²SCAN": 0.0}, {"member": "cell 5, site 106", "r²SCAN": -1.0}, {"member": "cell 5, site 107", "r²SCAN": 0.0}, {"member": "cell 5, site 132", "r²SCAN": 0.0}, {"member": "cell 6, site 112", "r²SCAN": -1.0}, {"member": "cell 6, site 124", "r²SCAN": 0.0}, {"member": "cell 6, site 73", "r²SCAN": -1.0}, {"member": "cell 6, site 96", "note": "Its form is shallow in r²SCAN, and may ionise in a larger cell.", "r²SCAN": -1.0}, {"member": "cell 7, site 102", "r²SCAN": 0.0}, {"member": "cell 7, site 151", "r²SCAN": 0.0}, {"member": "cell 7, site 73", "r²SCAN": 0.0}, {"member": "cell 7, site 91", "r²SCAN": 0.0}, {"member": "cell 8, site 103", "r²SCAN": 2.0}, {"member": "cell 8, site 110", "note": "Its form leaves a lasting rearrangement of the film.", "r²SCAN": 0.0}, {"member": "cell 8, site 132", "r²SCAN": 2.0}, {"member": "cell 8, site 78", "r²SCAN": 0.0}]}, {"quantity": "the change from the perfect film in the mean initial-state shift of the O within 4 Å of the defect at charge +2, in eV", "methods_and_checks": ["Plane-wave PAW DFT in VASP 6.6.1, with the potentials In_d, Ga_d_GW, Zn, O and H, at 450 eV, in a periodic amorphous cell of about 72 metal atoms, made self-consistent at the one k-point (¼, ¼, ¼). Each run begins with a rough one in PBEsol, which in a charged cell gives a BRMIX warning, as it starts from neutral atoms. Every run is a single point at a structure that r²SCAN relaxed in our DFT code, in a cell that a learned potential had quenched. A defect's structure is a minimum from a search about one site. It needn't be the lowest there, nor its charge the stable one. Its O are matched to the perfect film's by the least movement, which also names any vacant site, and a distance from the defect is from the nearest of that site and its H. r²SCAN and LAK are meta-GGAs, and HSE06 is a screened hybrid. A shift is a core electron's binding energy, as XPS sees it, less its element's mean in the perfect cell. An initial-state shift has no hole, and is that of the depth of r²SCAN's 1s level, for the metals too. A shift with the hole comes from the cost in total energy of taking an electron from one atom's O 1s, In 3d, Ga 2p or Zn 2p shell and out of the cell, while the valence electrons relax, without spin, and the atoms and the other core electrons are held. That cost less the 1s level's depth is set against its mean over eight O, or two atoms of that metal, drawn at random from the perfect cell, and the difference is added to the initial-state shift. A defect's cell is aligned with the perfect one on the levels of the half of the atoms that lie furthest from the defect. The atoms described are any hydroxyl's O, the nearest metal to any H on metal and, where electrons are trapped, the nearby metal or pair of metals whose spheres gain most s electrons in r²SCAN. Beside an H, those must also match the metals that hold the electrons in our DFT code. If that leaves no O or no metal, the most changed one is added, which is that within 4 Å whose 1s level the defect moves most, up or down. In, Ga and Zn count as bonded to O within 2.65, 2.35 and 2.5 Å, and to H within 2.45, 2.2 and 2.25, and H to O within 1.3. An initial-state shift can have the wrong sign beside a defect: in our first 450 or so defects, r²SCAN's hole added 0.4 to 1.0 eV at a hydroxyl, and took 0.3 to 1.0 eV from a metal with trapped electrons, 0.2 ± 0.1 from a hydride's metal and 0.1 ± 0.2 from an O beside a vacancy. The few drawn atoms leave the zero of the shifts with a hole unsure by about 0.04 eV, or 8% of a shift of 0.5 eV. In five defects' cells, a cutoff of 600 eV or four k-points moved r²SCAN's shifts by at most 0.01 eV, or 2% of their mean size. Between gases, such shifts were within about 5% of those of PySCF with all electrons, though each metal had only two or three gases. No larger cell was tried, and no second code has repeated a film. Against hydroxyls' measured O 1s shifts in eight crystalline hydroxides and oxyhydroxides, r²SCAN's were 14% (0.16 eV) off on average, mostly too small, which passes our bar of 25%. LAK's and HSE06's were 12% off. In amorphous InGaZnO₄, ZnGa₂O₄ and ZnAl₂O₄, seven separations of O 1s from a metal's line, less the same in that metal's own oxide, were 92% (0.23 eV) off in r²SCAN, which misses that bar, though the sources themselves scatter by 0.1 to 0.3 eV. The shifts of metal–metal bonds in GaSe and InSe had the right sign and were 33% too small, but are too few for a test. No shift at a vacancy or a hydride was checked."], "members": [{"member": "cell 1, site 138", "note": "Its form lies over another that a wider search found at its site.", "r²SCAN": 0.19}, {"member": "cell 1, site 138, from a later search", "note": "Its form leaves a lasting rearrangement of the film.", "r²SCAN": 0.21}, {"member": "cell 1, site 139", "r²SCAN": 0.19}, {"member": "cell 1, site 88", "note": "Its form leaves a lasting rearrangement of the film.", "r²SCAN": 0.1}, {"member": "cell 1, site 99", "r²SCAN": 0.32}, {"member": "cell 2, site 124", "note": "Its form leaves a lasting rearrangement of the film. Its form lies over another that a wider search found at its site.", "r²SCAN": -0.17}, {"member": "cell 2, site 124, from a later search", "note": "Its form lies over another that a wider search found at its site.", "r²SCAN": 0.2}, {"member": "cell 2, site 127", "r²SCAN": 0.15}, {"member": "cell 2, site 146", "note": "Its form leaves a lasting rearrangement of the film. Its form relaxes to another structure in HSE06.", "r²SCAN": 0.03}, {"member": "cell 2, site 80", "r²SCAN": 0.14}, {"member": "cell 3, site 112", "note": "Its form leaves a lasting rearrangement of the film."}, {"member": "cell 3, site 120", "r²SCAN": 0.21}, {"member": "cell 3, site 127", "r²SCAN": 0.17}, {"member": "cell 3, site 132", "note": "Its form leaves a lasting rearrangement of the film.", "r²SCAN": 0.03}, {"member": "cell 4, site 107", "note": "Its form leaves a lasting rearrangement of the film.", "r²SCAN": -0.02}, {"member": "cell 4, site 108", "note": "Its form lies over another that a wider search found at its site.", "r²SCAN": 0.0}, {"member": "cell 4, site 108, from a later search", "r²SCAN": 0.33}, {"member": "cell 4, site 70", "note": "Its form lies over another that a wider search found at its site.", "r²SCAN": 0.02}, {"member": "cell 4, site 70, from a later search", "note": "Its form leaves a lasting rearrangement of the film.", "r²SCAN": 0.14}, {"member": "cell 4, site 91", "note": "Its form leaves a lasting rearrangement of the film.", "r²SCAN": 0.31}, {"member": "cell 5, site 100", "note": "Its form leaves a lasting rearrangement of the film. Its form lies over another that a wider search found at its site.", "r²SCAN": 0.03}, {"member": "cell 5, site 106", "note": "Its form lies over another that a wider search found at its site.", "r²SCAN": -0.07}, {"member": "cell 5, site 107", "note": "Its form leaves a lasting rearrangement of the film.", "r²SCAN": 0.38}, {"member": "cell 5, site 132"}, {"member": "cell 6, site 112", "note": "Its form leaves a lasting rearrangement of the film. Its form lies over another that a wider search found at its site.", "r²SCAN": 0.05}, {"member": "cell 6, site 112, from a later search", "note": "Its form leaves a lasting rearrangement of the film.", "r²SCAN": 0.21}, {"member": "cell 6, site 124", "note": "Its form leaves a lasting rearrangement of the film.", "r²SCAN": -0.17}, {"member": "cell 6, site 73", "note": "Its form leaves a lasting rearrangement of the film.", "r²SCAN": -0.03}, {"member": "cell 6, site 96", "note": "Its form leaves a lasting rearrangement of the film.", "r²SCAN": 0.04}, {"member": "cell 7, site 102", "note": "Its form lies over another that a wider search found at its site.", "r²SCAN": 0.14}, {"member": "cell 7, site 151", "note": "Its form lies over another that a wider search found at its site."}, {"member": "cell 7, site 73", "note": "Its form leaves a lasting rearrangement of the film.", "r²SCAN": 0.16}, {"member": "cell 7, site 91", "r²SCAN": 0.39}, {"member": "cell 8, site 103", "note": "Its form leaves a lasting rearrangement of the film.", "r²SCAN": 0.39}, {"member": "cell 8, site 110", "note": "Its form leaves a lasting rearrangement of the film."}, {"member": "cell 8, site 132", "note": "Its form leaves a lasting rearrangement of the film.", "r²SCAN": 0.17}, {"member": "cell 8, site 78", "r²SCAN": 0.17}]}, {"quantity": "the change from the perfect film in the number of the cell's O with an initial-state shift of over +0.8 eV at charge +2", "methods_and_checks": ["Plane-wave PAW DFT in VASP 6.6.1, with the potentials In_d, Ga_d_GW, Zn, O and H, at 450 eV, in a periodic amorphous cell of about 72 metal atoms, made self-consistent at the one k-point (¼, ¼, ¼). Each run begins with a rough one in PBEsol, which in a charged cell gives a BRMIX warning, as it starts from neutral atoms. Every run is a single point at a structure that r²SCAN relaxed in our DFT code, in a cell that a learned potential had quenched. A defect's structure is a minimum from a search about one site. It needn't be the lowest there, nor its charge the stable one. Its O are matched to the perfect film's by the least movement, which also names any vacant site, and a distance from the defect is from the nearest of that site and its H. r²SCAN and LAK are meta-GGAs, and HSE06 is a screened hybrid. A shift is a core electron's binding energy, as XPS sees it, less its element's mean in the perfect cell. An initial-state shift has no hole, and is that of the depth of r²SCAN's 1s level, for the metals too. A shift with the hole comes from the cost in total energy of taking an electron from one atom's O 1s, In 3d, Ga 2p or Zn 2p shell and out of the cell, while the valence electrons relax, without spin, and the atoms and the other core electrons are held. That cost less the 1s level's depth is set against its mean over eight O, or two atoms of that metal, drawn at random from the perfect cell, and the difference is added to the initial-state shift. A defect's cell is aligned with the perfect one on the levels of the half of the atoms that lie furthest from the defect. The atoms described are any hydroxyl's O, the nearest metal to any H on metal and, where electrons are trapped, the nearby metal or pair of metals whose spheres gain most s electrons in r²SCAN. Beside an H, those must also match the metals that hold the electrons in our DFT code. If that leaves no O or no metal, the most changed one is added, which is that within 4 Å whose 1s level the defect moves most, up or down. In, Ga and Zn count as bonded to O within 2.65, 2.35 and 2.5 Å, and to H within 2.45, 2.2 and 2.25, and H to O within 1.3. An initial-state shift can have the wrong sign beside a defect: in our first 450 or so defects, r²SCAN's hole added 0.4 to 1.0 eV at a hydroxyl, and took 0.3 to 1.0 eV from a metal with trapped electrons, 0.2 ± 0.1 from a hydride's metal and 0.1 ± 0.2 from an O beside a vacancy. The few drawn atoms leave the zero of the shifts with a hole unsure by about 0.04 eV, or 8% of a shift of 0.5 eV. In five defects' cells, a cutoff of 600 eV or four k-points moved r²SCAN's shifts by at most 0.01 eV, or 2% of their mean size. Between gases, such shifts were within about 5% of those of PySCF with all electrons, though each metal had only two or three gases. No larger cell was tried, and no second code has repeated a film. Against hydroxyls' measured O 1s shifts in eight crystalline hydroxides and oxyhydroxides, r²SCAN's were 14% (0.16 eV) off on average, mostly too small, which passes our bar of 25%. LAK's and HSE06's were 12% off. In amorphous InGaZnO₄, ZnGa₂O₄ and ZnAl₂O₄, seven separations of O 1s from a metal's line, less the same in that metal's own oxide, were 92% (0.23 eV) off in r²SCAN, which misses that bar, though the sources themselves scatter by 0.1 to 0.3 eV. The shifts of metal–metal bonds in GaSe and InSe had the right sign and were 33% too small, but are too few for a test. No shift at a vacancy or a hydride was checked."], "members": [{"member": "cell 1, site 138", "note": "Its form lies over another that a wider search found at its site.", "r²SCAN": 0.0}, {"member": "cell 1, site 138, from a later search", "note": "Its form leaves a lasting rearrangement of the film.", "r²SCAN": 1.0}, {"member": "cell 1, site 139", "r²SCAN": 0.0}, {"member": "cell 1, site 88", "note": "Its form leaves a lasting rearrangement of the film.", "r²SCAN": 1.0}, {"member": "cell 1, site 99", "r²SCAN": 1.0}, {"member": "cell 2, site 124", "note": "Its form leaves a lasting rearrangement of the film. Its form lies over another that a wider search found at its site.", "r²SCAN": 4.0}, {"member": "cell 2, site 124, from a later search", "note": "Its form lies over another that a wider search found at its site.", "r²SCAN": 1.0}, {"member": "cell 2, site 127", "r²SCAN": 3.0}, {"member": "cell 2, site 146", "note": "Its form leaves a lasting rearrangement of the film. Its form relaxes to another structure in HSE06.", "r²SCAN": 1.0}, {"member": "cell 2, site 80", "r²SCAN": 3.0}, {"member": "cell 3, site 112", "note": "Its form leaves a lasting rearrangement of the film.", "r²SCAN": 3.0}, {"member": "cell 3, site 120", "r²SCAN": 2.0}, {"member": "cell 3, site 127", "r²SCAN": 1.0}, {"member": "cell 3, site 132", "note": "Its form leaves a lasting rearrangement of the film.", "r²SCAN": 0.0}, {"member": "cell 4, site 107", "note": "Its form leaves a lasting rearrangement of the film.", "r²SCAN": 3.0}, {"member": "cell 4, site 108", "note": "Its form lies over another that a wider search found at its site.", "r²SCAN": 1.0}, {"member": "cell 4, site 108, from a later search", "r²SCAN": 3.0}, {"member": "cell 4, site 70", "note": "Its form lies over another that a wider search found at its site.", "r²SCAN": 4.0}, {"member": "cell 4, site 70, from a later search", "note": "Its form leaves a lasting rearrangement of the film.", "r²SCAN": 5.0}, {"member": "cell 4, site 91", "note": "Its form leaves a lasting rearrangement of the film.", "r²SCAN": 1.0}, {"member": "cell 5, site 100", "note": "Its form leaves a lasting rearrangement of the film. Its form lies over another that a wider search found at its site.", "r²SCAN": -1.0}, {"member": "cell 5, site 106", "note": "Its form lies over another that a wider search found at its site.", "r²SCAN": 0.0}, {"member": "cell 5, site 107", "note": "Its form leaves a lasting rearrangement of the film.", "r²SCAN": 2.0}, {"member": "cell 5, site 132", "r²SCAN": 2.0}, {"member": "cell 6, site 112", "note": "Its form leaves a lasting rearrangement of the film. Its form lies over another that a wider search found at its site.", "r²SCAN": -2.0}, {"member": "cell 6, site 112, from a later search", "note": "Its form leaves a lasting rearrangement of the film.", "r²SCAN": -2.0}, {"member": "cell 6, site 124", "note": "Its form leaves a lasting rearrangement of the film.", "r²SCAN": -3.0}, {"member": "cell 6, site 73", "note": "Its form leaves a lasting rearrangement of the film.", "r²SCAN": 0.0}, {"member": "cell 6, site 96", "note": "Its form leaves a lasting rearrangement of the film.", "r²SCAN": -1.0}, {"member": "cell 7, site 102", "note": "Its form lies over another that a wider search found at its site.", "r²SCAN": 1.0}, {"member": "cell 7, site 151", "note": "Its form lies over another that a wider search found at its site.", "r²SCAN": 3.0}, {"member": "cell 7, site 73", "note": "Its form leaves a lasting rearrangement of the film.", "r²SCAN": 3.0}, {"member": "cell 7, site 91", "r²SCAN": 2.0}, {"member": "cell 8, site 103", "note": "Its form leaves a lasting rearrangement of the film.", "r²SCAN": 5.0}, {"member": "cell 8, site 110", "note": "Its form leaves a lasting rearrangement of the film.", "r²SCAN": 0.0}, {"member": "cell 8, site 132", "note": "Its form leaves a lasting rearrangement of the film.", "r²SCAN": 6.0}, {"member": "cell 8, site 78", "r²SCAN": 1.0}]}, {"quantity": "the Ga 2p shift of a metal with a share of the trapped electrons at charge 0, with the hole, in eV", "methods_and_checks": ["Plane-wave PAW DFT in VASP 6.6.1, with the potentials In_d, Ga_d_GW, Zn, O and H, at 450 eV, in a periodic amorphous cell of about 72 metal atoms, made self-consistent at the one k-point (¼, ¼, ¼). Each run begins with a rough one in PBEsol, which in a charged cell gives a BRMIX warning, as it starts from neutral atoms. Every run is a single point at a structure that r²SCAN relaxed in our DFT code, in a cell that a learned potential had quenched. A defect's structure is a minimum from a search about one site. It needn't be the lowest there, nor its charge the stable one. Its O are matched to the perfect film's by the least movement, which also names any vacant site, and a distance from the defect is from the nearest of that site and its H. r²SCAN and LAK are meta-GGAs, and HSE06 is a screened hybrid. A shift is a core electron's binding energy, as XPS sees it, less its element's mean in the perfect cell. An initial-state shift has no hole, and is that of the depth of r²SCAN's 1s level, for the metals too. A shift with the hole comes from the cost in total energy of taking an electron from one atom's O 1s, In 3d, Ga 2p or Zn 2p shell and out of the cell, while the valence electrons relax, without spin, and the atoms and the other core electrons are held. That cost less the 1s level's depth is set against its mean over eight O, or two atoms of that metal, drawn at random from the perfect cell, and the difference is added to the initial-state shift. A defect's cell is aligned with the perfect one on the levels of the half of the atoms that lie furthest from the defect. The atoms described are any hydroxyl's O, the nearest metal to any H on metal and, where electrons are trapped, the nearby metal or pair of metals whose spheres gain most s electrons in r²SCAN. Beside an H, those must also match the metals that hold the electrons in our DFT code. If that leaves no O or no metal, the most changed one is added, which is that within 4 Å whose 1s level the defect moves most, up or down. In, Ga and Zn count as bonded to O within 2.65, 2.35 and 2.5 Å, and to H within 2.45, 2.2 and 2.25, and H to O within 1.3. An initial-state shift can have the wrong sign beside a defect: in our first 450 or so defects, r²SCAN's hole added 0.4 to 1.0 eV at a hydroxyl, and took 0.3 to 1.0 eV from a metal with trapped electrons, 0.2 ± 0.1 from a hydride's metal and 0.1 ± 0.2 from an O beside a vacancy. The few drawn atoms leave the zero of the shifts with a hole unsure by about 0.04 eV, or 8% of a shift of 0.5 eV. In five defects' cells, a cutoff of 600 eV or four k-points moved r²SCAN's shifts by at most 0.01 eV, or 2% of their mean size. Between gases, such shifts were within about 5% of those of PySCF with all electrons, though each metal had only two or three gases. No larger cell was tried, and no second code has repeated a film. Against hydroxyls' measured O 1s shifts in eight crystalline hydroxides and oxyhydroxides, r²SCAN's were 14% (0.16 eV) off on average, mostly too small, which passes our bar of 25%. LAK's and HSE06's were 12% off. In amorphous InGaZnO₄, ZnGa₂O₄ and ZnAl₂O₄, seven separations of O 1s from a metal's line, less the same in that metal's own oxide, were 92% (0.23 eV) off in r²SCAN, which misses that bar, though the sources themselves scatter by 0.1 to 0.3 eV. The shifts of metal–metal bonds in GaSe and InSe had the right sign and were 33% too small, but are too few for a test. No shift at a vacancy or a hydride was checked."], "members": [{"member": "cell 1, site 138, Ga 15 (3 O)", "r²SCAN": -0.55, "LAK": -0.55}, {"member": "cell 1, site 138, Ga 25 (3 O)", "r²SCAN": -0.65, "LAK": -0.64, "HSE06": -0.68}, {"member": "cell 1, site 139, Ga 9 (3 O)", "r²SCAN": -0.41, "LAK": -0.38, "HSE06": -0.4}, {"member": "cell 1, site 88, Ga 26 (3 O)", "r²SCAN": -0.33, "LAK": -0.33, "HSE06": -0.37}, {"member": "cell 1, site 88, Ga 8 (3 O)", "r²SCAN": -0.33, "LAK": -0.32, "HSE06": -0.37}, {"member": "cell 2, site 124, Ga 23 (3 O)", "r²SCAN": -0.46, "LAK": -0.5, "HSE06": -0.51}, {"member": "cell 2, site 127, Ga 27 (3 O)", "r²SCAN": -0.36, "LAK": -0.38, "HSE06": -0.38}, {"r²SCAN": -0.45, "LAK": -0.45, "HSE06": -0.51}, {"member": "cell 2, site 80, Ga 7 (3 O)", "r²SCAN": -0.35, "LAK": -0.35, "HSE06": -0.38}, {"r²SCAN": -0.19, "LAK": -0.16, "HSE06": -0.2}, {"member": "cell 3, site 132, Ga 10 (3 O)", "note": "Its form leaves a lasting rearrangement of the film.", "r²SCAN": -0.44, "LAK": -0.43, "HSE06": -0.48}, {"member": "cell 3, site 132, Ga 27 (3 O)", "note": "Its form leaves a lasting rearrangement of the film.", "r²SCAN": -0.49, "LAK": -0.49}, {"member": "cell 4, site 108, Ga 12 (3 O)", "note": "Its form lies over another that a wider search found at its site.", "LAK": -0.15}, {"member": "cell 4, site 108, Ga 20 (3 O)", "note": "Its form lies over another that a wider search found at its site.", "r²SCAN": 0.1, "LAK": 0.09, "HSE06": 0.14}, {"member": "cell 4, site 108, from a later search, Ga 12 (3 O)", "r²SCAN": 0.18, "LAK": 0.17, "HSE06": 0.22}, {"member": "cell 4, site 108, from a later search, Ga 20 (3 O)", "r²SCAN": 0.09, "LAK": 0.07}, {"member": "cell 4, site 70, Ga 22 (3 O)", "note": "Its form leaves a lasting rearrangement of the film.", "r²SCAN": -0.91, "HSE06": -0.98}, {"r²SCAN": -0.76, "HSE06": -0.83}, {"member": "cell 5, site 107, Ga 13 (3 O)", "r²SCAN": -0.56, "LAK": -0.6, "HSE06": -0.63}, {"member": "cell 5, site 107, Ga 25 (3 O)", "HSE06": 0.07}, {"member": "cell 6, site 124, Ga 7 (3 O)", "r²SCAN": -0.52}, {"member": "cell 6, site 73, Ga 16 (3 O)", "r²SCAN": -0.14, "HSE06": -0.15}, {"member": "cell 7, site 102, Ga 24 (3 O)", "r²SCAN": -0.58, "LAK": -0.61, "HSE06": -0.62}, {"r²SCAN": -0.03, "LAK": -0.07, "HSE06": -0.02}, {"member": "cell 8, site 103, Ga 16 (3 O)", "r²SCAN": -0.59, "LAK": -0.65, "HSE06": -0.64}, {"member": "cell 8, site 103, Ga 19 (3 O)", "r²SCAN": -0.07, "LAK": -0.1, "HSE06": -0.1}, {"note": "Its form leaves a lasting rearrangement of the film.", "r²SCAN": -0.75, "HSE06": -0.83}, {"member": "cell 8, site 132, Ga 14 (3 O)", "r²SCAN": -0.63, "LAK": -0.68, "HSE06": -0.69}, {"member": "cell 8, site 78, Ga 13 (3 O)", "LAK": -0.59, "HSE06": -0.63}]}, {"quantity": "the Ga 2p shift of the most changed metal within 4 Å at charge +2, with the hole, in eV", "methods_and_checks": ["Plane-wave PAW DFT in VASP 6.6.1, with the potentials In_d, Ga_d_GW, Zn, O and H, at 450 eV, in a periodic amorphous cell of about 72 metal atoms, made self-consistent at the one k-point (¼, ¼, ¼). Each run begins with a rough one in PBEsol, which in a charged cell gives a BRMIX warning, as it starts from neutral atoms. Every run is a single point at a structure that r²SCAN relaxed in our DFT code, in a cell that a learned potential had quenched. A defect's structure is a minimum from a search about one site. It needn't be the lowest there, nor its charge the stable one. Its O are matched to the perfect film's by the least movement, which also names any vacant site, and a distance from the defect is from the nearest of that site and its H. r²SCAN and LAK are meta-GGAs, and HSE06 is a screened hybrid. A shift is a core electron's binding energy, as XPS sees it, less its element's mean in the perfect cell. An initial-state shift has no hole, and is that of the depth of r²SCAN's 1s level, for the metals too. A shift with the hole comes from the cost in total energy of taking an electron from one atom's O 1s, In 3d, Ga 2p or Zn 2p shell and out of the cell, while the valence electrons relax, without spin, and the atoms and the other core electrons are held. That cost less the 1s level's depth is set against its mean over eight O, or two atoms of that metal, drawn at random from the perfect cell, and the difference is added to the initial-state shift. A defect's cell is aligned with the perfect one on the levels of the half of the atoms that lie furthest from the defect. The atoms described are any hydroxyl's O, the nearest metal to any H on metal and, where electrons are trapped, the nearby metal or pair of metals whose spheres gain most s electrons in r²SCAN. Beside an H, those must also match the metals that hold the electrons in our DFT code. If that leaves no O or no metal, the most changed one is added, which is that within 4 Å whose 1s level the defect moves most, up or down. In, Ga and Zn count as bonded to O within 2.65, 2.35 and 2.5 Å, and to H within 2.45, 2.2 and 2.25, and H to O within 1.3. An initial-state shift can have the wrong sign beside a defect: in our first 450 or so defects, r²SCAN's hole added 0.4 to 1.0 eV at a hydroxyl, and took 0.3 to 1.0 eV from a metal with trapped electrons, 0.2 ± 0.1 from a hydride's metal and 0.1 ± 0.2 from an O beside a vacancy. The few drawn atoms leave the zero of the shifts with a hole unsure by about 0.04 eV, or 8% of a shift of 0.5 eV. In five defects' cells, a cutoff of 600 eV or four k-points moved r²SCAN's shifts by at most 0.01 eV, or 2% of their mean size. Between gases, such shifts were within about 5% of those of PySCF with all electrons, though each metal had only two or three gases. No larger cell was tried, and no second code has repeated a film. Against hydroxyls' measured O 1s shifts in eight crystalline hydroxides and oxyhydroxides, r²SCAN's were 14% (0.16 eV) off on average, mostly too small, which passes our bar of 25%. LAK's and HSE06's were 12% off. In amorphous InGaZnO₄, ZnGa₂O₄ and ZnAl₂O₄, seven separations of O 1s from a metal's line, less the same in that metal's own oxide, were 92% (0.23 eV) off in r²SCAN, which misses that bar, though the sources themselves scatter by 0.1 to 0.3 eV. The shifts of metal–metal bonds in GaSe and InSe had the right sign and were 33% too small, but are too few for a test. No shift at a vacancy or a hydride was checked."], "members": [{"member": "cell 1, site 138, Ga 15 (3 O)", "note": "Its form lies over another that a wider search found at its site.", "LAK": 0.76, "HSE06": 0.93}, {"member": "cell 4, site 70, Ga 22 (4 O)", "note": "Its form lies over another that a wider search found at its site.", "LAK": 0.56, "HSE06": 0.66}, {"member": "cell 4, site 70, from a later search, Ga 22 (4 O)", "note": "Its form leaves a lasting rearrangement of the film.", "r²SCAN": 0.68, "LAK": 0.68}, {"note": "Its form leaves a lasting rearrangement of the film. Its form lies over another that a wider search found at its site."}, {"member": "cell 5, site 107, Ga 13 (4 O)", "note": "Its form leaves a lasting rearrangement of the film.", "r²SCAN": 0.59, "LAK": 0.6, "HSE06": 0.63}, {"member": "cell 6, site 124, Ga 26 (4 O)", "note": "Its form leaves a lasting rearrangement of the film.", "r²SCAN": -0.18, "LAK": -0.2, "HSE06": -0.18}, {"member": "cell 8, site 78, Ga 13 (4 O)", "r²SCAN": 0.64, "LAK": 0.65, "HSE06": 0.7}]}, {"quantity": "the O 1s shift of the most changed O within 4 Å at charge 0, with the hole, in eV", "methods_and_checks": ["Plane-wave PAW DFT in VASP 6.6.1, with the potentials In_d, Ga_d_GW, Zn, O and H, at 450 eV, in a periodic amorphous cell of about 72 metal atoms, made self-consistent at the one k-point (¼, ¼, ¼). Each run begins with a rough one in PBEsol, which in a charged cell gives a BRMIX warning, as it starts from neutral atoms. Every run is a single point at a structure that r²SCAN relaxed in our DFT code, in a cell that a learned potential had quenched. A defect's structure is a minimum from a search about one site. It needn't be the lowest there, nor its charge the stable one. Its O are matched to the perfect film's by the least movement, which also names any vacant site, and a distance from the defect is from the nearest of that site and its H. r²SCAN and LAK are meta-GGAs, and HSE06 is a screened hybrid. A shift is a core electron's binding energy, as XPS sees it, less its element's mean in the perfect cell. An initial-state shift has no hole, and is that of the depth of r²SCAN's 1s level, for the metals too. A shift with the hole comes from the cost in total energy of taking an electron from one atom's O 1s, In 3d, Ga 2p or Zn 2p shell and out of the cell, while the valence electrons relax, without spin, and the atoms and the other core electrons are held. That cost less the 1s level's depth is set against its mean over eight O, or two atoms of that metal, drawn at random from the perfect cell, and the difference is added to the initial-state shift. A defect's cell is aligned with the perfect one on the levels of the half of the atoms that lie furthest from the defect. The atoms described are any hydroxyl's O, the nearest metal to any H on metal and, where electrons are trapped, the nearby metal or pair of metals whose spheres gain most s electrons in r²SCAN. Beside an H, those must also match the metals that hold the electrons in our DFT code. If that leaves no O or no metal, the most changed one is added, which is that within 4 Å whose 1s level the defect moves most, up or down. In, Ga and Zn count as bonded to O within 2.65, 2.35 and 2.5 Å, and to H within 2.45, 2.2 and 2.25, and H to O within 1.3. An initial-state shift can have the wrong sign beside a defect: in our first 450 or so defects, r²SCAN's hole added 0.4 to 1.0 eV at a hydroxyl, and took 0.3 to 1.0 eV from a metal with trapped electrons, 0.2 ± 0.1 from a hydride's metal and 0.1 ± 0.2 from an O beside a vacancy. The few drawn atoms leave the zero of the shifts with a hole unsure by about 0.04 eV, or 8% of a shift of 0.5 eV. In five defects' cells, a cutoff of 600 eV or four k-points moved r²SCAN's shifts by at most 0.01 eV, or 2% of their mean size. Between gases, such shifts were within about 5% of those of PySCF with all electrons, though each metal had only two or three gases. No larger cell was tried, and no second code has repeated a film. Against hydroxyls' measured O 1s shifts in eight crystalline hydroxides and oxyhydroxides, r²SCAN's were 14% (0.16 eV) off on average, mostly too small, which passes our bar of 25%. LAK's and HSE06's were 12% off. In amorphous InGaZnO₄, ZnGa₂O₄ and ZnAl₂O₄, seven separations of O 1s from a metal's line, less the same in that metal's own oxide, were 92% (0.23 eV) off in r²SCAN, which misses that bar, though the sources themselves scatter by 0.1 to 0.3 eV. The shifts of metal–metal bonds in GaSe and InSe had the right sign and were 33% too small, but are too few for a test. No shift at a vacancy or a hydride was checked."], "members": [{"member": "cell 1, site 138, O 79 (Zn4)", "r²SCAN": -0.33, "LAK": -0.33, "HSE06": -0.35}, {"member": "cell 1, site 139, O 145 (Zn3)", "r²SCAN": -0.3, "LAK": -0.3, "HSE06": -0.33}, {"member": "cell 1, site 88, O 93 (Ga2Zn2)", "r²SCAN": 1.26, "LAK": 1.29, "HSE06": 1.32}, {"member": "cell 1, site 99, O 96 (GaZn3)"}, {"member": "cell 2, site 124, O 92 (Ga2Zn)", "r²SCAN": 0.43, "LAK": 0.46, "HSE06": 0.46}, {"member": "cell 2, site 127, O 75 (GaZn3)", "r²SCAN": 0.25, "LAK": 0.25, "HSE06": 0.26}, {"r²SCAN": 0.55, "LAK": 0.52, "HSE06": 0.55}, {"member": "cell 2, site 80, O 77 (InZn2)", "r²SCAN": -0.74, "LAK": -0.74, "HSE06": -0.76}, {"member": "cell 3, site 112, O 104 (GaZn3)", "r²SCAN": 0.33, "LAK": 0.32, "HSE06": 0.32}, {"LAK": 0.08}, {"r²SCAN": -0.2, "LAK": -0.21, "HSE06": -0.22}, {"member": "cell 3, site 132, O 122 (Ga2Zn)", "note": "Its form leaves a lasting rearrangement of the film.", "r²SCAN": 0.01, "LAK": 0.03, "HSE06": 0.0}, {"member": "cell 4, site 107, O 130 (InZn3)", "note": "Its form leaves a lasting rearrangement of the film.", "LAK": -0.59, "HSE06": -0.6}, {"member": "cell 4, site 108, O 97 (InZn2)", "note": "Its form lies over another that a wider search found at its site.", "r²SCAN": -0.69, "LAK": -0.71, "HSE06": -0.7}, {"member": "cell 4, site 108, from a later search, O 126 (InGaZn)", "r²SCAN": -0.06, "LAK": -0.03, "HSE06": -0.04}, {"member": "cell 4, site 70, O 108 (Ga2Zn)", "note": "Its form leaves a lasting rearrangement of the film.", "r²SCAN": -0.21, "LAK": -0.2, "HSE06": -0.21}, {"member": "cell 4, site 91, O 89 (InGaZn2)", "note": "Its form is shallow in r²SCAN, and may ionise in a larger cell.", "LAK": -0.18, "HSE06": -0.17}, {"note": "Its form is shallow in r²SCAN, and may ionise in a larger cell.", "LAK": 0.06, "HSE06": 0.05}, {"r²SCAN": -0.02, "LAK": -0.04, "HSE06": -0.03}, {"member": "cell 5, site 107, O 122 (GaZn2)", "r²SCAN": -0.06, "LAK": -0.07, "HSE06": -0.09}, {"member": "cell 5, site 132, O 82 (InGaZn2)", "r²SCAN": -0.14, "LAK": -0.15, "HSE06": -0.16}, {"member": "cell 6, site 112, O 115 (Ga2Zn2)", "r²SCAN": 0.05, "LAK": 0.03, "HSE06": 0.05}, {"member": "cell 6, site 124, O 99 (InGaZn2)", "r²SCAN": 0.04, "LAK": 0.02, "HSE06": 0.03}, {"member": "cell 6, site 73, O 97 (GaZn2)", "r²SCAN": 0.0, "LAK": 0.02, "HSE06": 0.0}, {"note": "Its form is shallow in r²SCAN, and may ionise in a larger cell.", "LAK": -0.6, "HSE06": -0.6}, {"member": "cell 7, site 102, O 82 (Zn4)", "r²SCAN": -0.1}, {"r²SCAN": -0.03, "LAK": -0.05, "HSE06": -0.04}, {"member": "cell 7, site 73, O 135 (GaZn3)", "r²SCAN": -0.02, "LAK": -0.03, "HSE06": -0.01}, {"member": "cell 7, site 91, O 111 (GaZn3)", "r²SCAN": -0.32, "LAK": -0.37, "HSE06": -0.35}, {"r²SCAN": 0.02, "LAK": 0.02, "HSE06": 0.02}, {"note": "Its form leaves a lasting rearrangement of the film.", "r²SCAN": -0.22, "HSE06": -0.25}, {"member": "cell 8, site 132, O 97 (InGaZn2)", "r²SCAN": 0.8, "LAK": 0.8, "HSE06": 0.83}, {"member": "cell 8, site 78, O 83 (GaZn3)", "r²SCAN": 0.04, "LAK": 0.02, "HSE06": 0.04}]}, {"quantity": "the O 1s shift of the most changed O within 4 Å at charge +2, with the hole, in eV", "methods_and_checks": ["Plane-wave PAW DFT in VASP 6.6.1, with the potentials In_d, Ga_d_GW, Zn, O and H, at 450 eV, in a periodic amorphous cell of about 72 metal atoms, made self-consistent at the one k-point (¼, ¼, ¼). Each run begins with a rough one in PBEsol, which in a charged cell gives a BRMIX warning, as it starts from neutral atoms. Every run is a single point at a structure that r²SCAN relaxed in our DFT code, in a cell that a learned potential had quenched. A defect's structure is a minimum from a search about one site. It needn't be the lowest there, nor its charge the stable one. Its O are matched to the perfect film's by the least movement, which also names any vacant site, and a distance from the defect is from the nearest of that site and its H. r²SCAN and LAK are meta-GGAs, and HSE06 is a screened hybrid. A shift is a core electron's binding energy, as XPS sees it, less its element's mean in the perfect cell. An initial-state shift has no hole, and is that of the depth of r²SCAN's 1s level, for the metals too. A shift with the hole comes from the cost in total energy of taking an electron from one atom's O 1s, In 3d, Ga 2p or Zn 2p shell and out of the cell, while the valence electrons relax, without spin, and the atoms and the other core electrons are held. That cost less the 1s level's depth is set against its mean over eight O, or two atoms of that metal, drawn at random from the perfect cell, and the difference is added to the initial-state shift. A defect's cell is aligned with the perfect one on the levels of the half of the atoms that lie furthest from the defect. The atoms described are any hydroxyl's O, the nearest metal to any H on metal and, where electrons are trapped, the nearby metal or pair of metals whose spheres gain most s electrons in r²SCAN. Beside an H, those must also match the metals that hold the electrons in our DFT code. If that leaves no O or no metal, the most changed one is added, which is that within 4 Å whose 1s level the defect moves most, up or down. In, Ga and Zn count as bonded to O within 2.65, 2.35 and 2.5 Å, and to H within 2.45, 2.2 and 2.25, and H to O within 1.3. An initial-state shift can have the wrong sign beside a defect: in our first 450 or so defects, r²SCAN's hole added 0.4 to 1.0 eV at a hydroxyl, and took 0.3 to 1.0 eV from a metal with trapped electrons, 0.2 ± 0.1 from a hydride's metal and 0.1 ± 0.2 from an O beside a vacancy. The few drawn atoms leave the zero of the shifts with a hole unsure by about 0.04 eV, or 8% of a shift of 0.5 eV. In five defects' cells, a cutoff of 600 eV or four k-points moved r²SCAN's shifts by at most 0.01 eV, or 2% of their mean size. Between gases, such shifts were within about 5% of those of PySCF with all electrons, though each metal had only two or three gases. No larger cell was tried, and no second code has repeated a film. Against hydroxyls' measured O 1s shifts in eight crystalline hydroxides and oxyhydroxides, r²SCAN's were 14% (0.16 eV) off on average, mostly too small, which passes our bar of 25%. LAK's and HSE06's were 12% off. In amorphous InGaZnO₄, ZnGa₂O₄ and ZnAl₂O₄, seven separations of O 1s from a metal's line, less the same in that metal's own oxide, were 92% (0.23 eV) off in r²SCAN, which misses that bar, though the sources themselves scatter by 0.1 to 0.3 eV. The shifts of metal–metal bonds in GaSe and InSe had the right sign and were 33% too small, but are too few for a test. No shift at a vacancy or a hydride was checked."], "members": [{"member": "cell 1, site 138, O 86 (InGaZn)", "note": "Its form lies over another that a wider search found at its site.", "r²SCAN": 0.31, "LAK": 0.33, "HSE06": 0.4}, {"member": "cell 1, site 138, from a later search, O 79 (Zn4)", "note": "Its form leaves a lasting rearrangement of the film.", "r²SCAN": 0.58, "LAK": 0.58, "HSE06": 0.62}, {"member": "cell 1, site 139, O 87 (Ga2Zn)", "r²SCAN": 0.14, "LAK": 0.17, "HSE06": 0.17}, {"member": "cell 1, site 88, O 132 (InZn2)", "note": "Its form leaves a lasting rearrangement of the film."}, {"member": "cell 1, site 99, O 96 (GaZn3)", "r²SCAN": 0.62, "LAK": 0.63, "HSE06": 0.66}, {"member": "cell 2, site 124, O 122 (GaZn2)", "note": "Its form leaves a lasting rearrangement of the film. Its form lies over another that a wider search found at its site.", "r²SCAN": -0.41, "LAK": -0.41, "HSE06": -0.43}, {"member": "cell 2, site 124, from a later search, O 130 (InZn3)", "note": "Its form lies over another that a wider search found at its site.", "r²SCAN": 0.19, "LAK": 0.16, "HSE06": 0.17}, {"member": "cell 2, site 127, O 119 (Ga2Zn)", "r²SCAN": 0.5, "LAK": 0.53, "HSE06": 0.55}, {"note": "Its form leaves a lasting rearrangement of the film. Its form relaxes to another structure in HSE06."}, {"member": "cell 2, site 80, O 84 (InGaZn)", "LAK": 0.31, "HSE06": 0.32}, {"member": "cell 3, site 112, O 149 (GaZn3)", "note": "Its form leaves a lasting rearrangement of the film.", "r²SCAN": 0.69, "LAK": 0.7, "HSE06": 0.7}, {"r²SCAN": 0.86, "LAK": 0.87, "HSE06": 0.9}, {"member": "cell 3, site 127, O 139 (InGaZn2)", "r²SCAN": 0.35, "LAK": 0.35, "HSE06": 0.37}, {"member": "cell 3, site 132, O 122 (Ga2Zn)", "note": "Its form leaves a lasting rearrangement of the film.", "r²SCAN": 0.05, "LAK": 0.08, "HSE06": 0.03}, {"member": "cell 4, site 107, O 84 (InGaZn)", "note": "Its form leaves a lasting rearrangement of the film.", "r²SCAN": -0.48, "LAK": -0.46, "HSE06": -0.48}, {"member": "cell 4, site 108, O 73 (GaZn2)", "note": "Its form lies over another that a wider search found at its site.", "r²SCAN": 0.15, "LAK": 0.17, "HSE06": 0.17}, {"member": "cell 4, site 108, from a later search, O 103 (Zn4)", "r²SCAN": 0.48, "LAK": 0.46, "HSE06": 0.48}, {"member": "cell 4, site 70, O 78 (Zn3)", "note": "Its form lies over another that a wider search found at its site.", "r²SCAN": -0.86, "LAK": -0.89, "HSE06": -0.92}, {"member": "cell 4, site 70, from a later search, O 148 (GaZn3)", "note": "Its form leaves a lasting rearrangement of the film.", "r²SCAN": 1.04, "LAK": 1.06, "HSE06": 1.1}, {"member": "cell 4, site 91, O 111 (InGaZn2)", "note": "Its form leaves a lasting rearrangement of the film.", "r²SCAN": 0.28, "HSE06": 0.3}, {"note": "Its form leaves a lasting rearrangement of the film. Its form lies over another that a wider search found at its site."}, {"note": "Its form lies over another that a wider search found at its site."}, {"note": "Its form leaves a lasting rearrangement of the film.", "r²SCAN": 0.93, "LAK": 0.95}, {"member": "cell 5, site 132, O 82 (InGaZn2)", "r²SCAN": 0.87, "LAK": 0.88, "HSE06": 0.91}, {"member": "cell 6, site 112, O 94 (InGaZn)", "note": "Its form leaves a lasting rearrangement of the film. Its form lies over another that a wider search found at its site.", "r²SCAN": -0.44, "LAK": -0.43, "HSE06": -0.44}, {"member": "cell 6, site 112, from a later search, O 87 (InGa2)", "note": "Its form leaves a lasting rearrangement of the film.", "r²SCAN": 0.59, "LAK": 0.62, "HSE06": 0.62}, {"member": "cell 6, site 124, O 121 (GaZn2)", "note": "Its form leaves a lasting rearrangement of the film.", "r²SCAN": -0.44, "LAK": -0.42, "HSE06": -0.46}, {"member": "cell 6, site 73, O 97 (Ga2Zn2)", "note": "Its form leaves a lasting rearrangement of the film.", "r²SCAN": 0.8, "LAK": 0.83, "HSE06": 0.86}, {"member": "cell 6, site 96, O 93 (In2Zn)", "note": "Its form leaves a lasting rearrangement of the film.", "r²SCAN": -0.48, "LAK": -0.46, "HSE06": -0.47}, {"member": "cell 7, site 102, O 82 (Zn4)", "note": "Its form lies over another that a wider search found at its site.", "r²SCAN": 0.19, "LAK": 0.19, "HSE06": 0.19}, {"note": "Its form lies over another that a wider search found at its site.", "r²SCAN": 0.09, "LAK": 0.07, "HSE06": 0.1}, {"member": "cell 7, site 73, O 138 (GaZn3)", "note": "Its form leaves a lasting rearrangement of the film.", "r²SCAN": 0.8, "LAK": 0.8, "HSE06": 0.85}, {"member": "cell 7, site 91, O 145 (GaZn3)", "r²SCAN": 0.91, "LAK": 0.9, "HSE06": 0.98}, {"note": "Its form leaves a lasting rearrangement of the film.", "r²SCAN": 1.04, "LAK": 1.08, "HSE06": 1.11}, {"note": "Its form leaves a lasting rearrangement of the film.", "r²SCAN": 0.02, "LAK": 0.03, "HSE06": 0.03}, {"member": "cell 8, site 132, O 97 (InGaZn2)", "note": "Its form leaves a lasting rearrangement of the film.", "r²SCAN": 1.16, "LAK": 1.18, "HSE06": 1.23}, {"member": "cell 8, site 78, O 87 (Ga2Zn2)", "r²SCAN": 1.12, "LAK": 1.15, "HSE06": 1.2}]}, {"quantity": "the Zn 2p shift of the most changed metal within 4 Å at charge +2, with the hole, in eV", "methods_and_checks": ["Plane-wave PAW DFT in VASP 6.6.1, with the potentials In_d, Ga_d_GW, Zn, O and H, at 450 eV, in a periodic amorphous cell of about 72 metal atoms, made self-consistent at the one k-point (¼, ¼, ¼). Each run begins with a rough one in PBEsol, which in a charged cell gives a BRMIX warning, as it starts from neutral atoms. Every run is a single point at a structure that r²SCAN relaxed in our DFT code, in a cell that a learned potential had quenched. A defect's structure is a minimum from a search about one site. It needn't be the lowest there, nor its charge the stable one. Its O are matched to the perfect film's by the least movement, which also names any vacant site, and a distance from the defect is from the nearest of that site and its H. r²SCAN and LAK are meta-GGAs, and HSE06 is a screened hybrid. A shift is a core electron's binding energy, as XPS sees it, less its element's mean in the perfect cell. An initial-state shift has no hole, and is that of the depth of r²SCAN's 1s level, for the metals too. A shift with the hole comes from the cost in total energy of taking an electron from one atom's O 1s, In 3d, Ga 2p or Zn 2p shell and out of the cell, while the valence electrons relax, without spin, and the atoms and the other core electrons are held. That cost less the 1s level's depth is set against its mean over eight O, or two atoms of that metal, drawn at random from the perfect cell, and the difference is added to the initial-state shift. A defect's cell is aligned with the perfect one on the levels of the half of the atoms that lie furthest from the defect. The atoms described are any hydroxyl's O, the nearest metal to any H on metal and, where electrons are trapped, the nearby metal or pair of metals whose spheres gain most s electrons in r²SCAN. Beside an H, those must also match the metals that hold the electrons in our DFT code. If that leaves no O or no metal, the most changed one is added, which is that within 4 Å whose 1s level the defect moves most, up or down. In, Ga and Zn count as bonded to O within 2.65, 2.35 and 2.5 Å, and to H within 2.45, 2.2 and 2.25, and H to O within 1.3. An initial-state shift can have the wrong sign beside a defect: in our first 450 or so defects, r²SCAN's hole added 0.4 to 1.0 eV at a hydroxyl, and took 0.3 to 1.0 eV from a metal with trapped electrons, 0.2 ± 0.1 from a hydride's metal and 0.1 ± 0.2 from an O beside a vacancy. The few drawn atoms leave the zero of the shifts with a hole unsure by about 0.04 eV, or 8% of a shift of 0.5 eV. In five defects' cells, a cutoff of 600 eV or four k-points moved r²SCAN's shifts by at most 0.01 eV, or 2% of their mean size. Between gases, such shifts were within about 5% of those of PySCF with all electrons, though each metal had only two or three gases. No larger cell was tried, and no second code has repeated a film. Against hydroxyls' measured O 1s shifts in eight crystalline hydroxides and oxyhydroxides, r²SCAN's were 14% (0.16 eV) off on average, mostly too small, which passes our bar of 25%. LAK's and HSE06's were 12% off. In amorphous InGaZnO₄, ZnGa₂O₄ and ZnAl₂O₄, seven separations of O 1s from a metal's line, less the same in that metal's own oxide, were 92% (0.23 eV) off in r²SCAN, which misses that bar, though the sources themselves scatter by 0.1 to 0.3 eV. The shifts of metal–metal bonds in GaSe and InSe had the right sign and were 33% too small, but are too few for a test. No shift at a vacancy or a hydride was checked."], "members": [{"member": "cell 1, site 138, from a later search, Zn 34 (3 O)", "note": "Its form leaves a lasting rearrangement of the film.", "r²SCAN": 0.88, "LAK": 0.84}, {"member": "cell 1, site 139, Zn 51 (3 O)", "r²SCAN": 0.71, "LAK": 0.67, "HSE06": 0.75}, {"member": "cell 1, site 88, Zn 47 (4 O)", "note": "Its form leaves a lasting rearrangement of the film.", "r²SCAN": 0.36, "LAK": 0.34, "HSE06": 0.37}, {"member": "cell 1, site 99, Zn 55 (3 O)", "r²SCAN": 1.15, "LAK": 1.11, "HSE06": 1.23}, {"member": "cell 2, site 124, Zn 51 (4 O)", "note": "Its form leaves a lasting rearrangement of the film. Its form lies over another that a wider search found at its site.", "r²SCAN": -0.58, "LAK": -0.66, "HSE06": -0.56}, {"member": "cell 2, site 124, from a later search, Zn 49 (4 O)", "note": "Its form lies over another that a wider search found at its site.", "r²SCAN": 0.72, "LAK": 0.71, "HSE06": 0.75}, {"member": "cell 2, site 127, Zn 43 (3 O)", "r²SCAN": 0.49, "LAK": 0.47, "HSE06": 0.56}, {"note": "Its form leaves a lasting rearrangement of the film. Its form relaxes to another structure in HSE06.", "r²SCAN": 0.09, "LAK": 0.05}, {"member": "cell 2, site 80, Zn 43 (3 O)", "HSE06": 0.64}, {"member": "cell 3, site 112, Zn 68 (3 O)", "note": "Its form leaves a lasting rearrangement of the film.", "r²SCAN": 0.45, "LAK": 0.42, "HSE06": 0.49}, {"r²SCAN": 0.63, "HSE06": 0.7}, {"member": "cell 4, site 107, Zn 34 (3 O)", "note": "Its form leaves a lasting rearrangement of the film.", "r²SCAN": 0.58, "HSE06": 0.63}, {"member": "cell 4, site 108, Zn 37 (3 O)", "note": "Its form lies over another that a wider search found at its site.", "r²SCAN": 0.82, "LAK": 0.81, "HSE06": 0.88}, {"member": "cell 4, site 108, from a later search, Zn 29 (3 O)", "r²SCAN": 0.72, "LAK": 0.67, "HSE06": 0.8}, {"note": "Its form lies over another that a wider search found at its site."}, {"member": "cell 6, site 112, Zn 49 (3 O)", "note": "Its form leaves a lasting rearrangement of the film. Its form lies over another that a wider search found at its site.", "r²SCAN": 1.06, "LAK": 1.07, "HSE06": 1.12}, {"member": "cell 6, site 112, from a later search, Zn 44 (3 O)", "note": "Its form leaves a lasting rearrangement of the film.", "r²SCAN": 0.67, "LAK": 0.65, "HSE06": 0.74}, {"member": "cell 6, site 73, Zn 42 (4 O)", "note": "Its form leaves a lasting rearrangement of the film.", "r²SCAN": 0.74, "HSE06": 0.82}, {"member": "cell 7, site 102, Zn 49 (4 O)", "note": "Its form lies over another that a wider search found at its site.", "r²SCAN": 0.1, "LAK": 0.08, "HSE06": 0.09}, {"note": "Its form lies over another that a wider search found at its site.", "HSE06": 0.3}, {"member": "cell 7, site 73, Zn 38 (3 O)", "note": "Its form leaves a lasting rearrangement of the film.", "r²SCAN": 1.35, "LAK": 1.34, "HSE06": 1.42}, {"member": "cell 7, site 91, Zn 67 (3 O)", "r²SCAN": 0.74, "LAK": 0.7, "HSE06": 0.81}, {"member": "cell 8, site 103, Zn 40 (3 O)", "note": "Its form leaves a lasting rearrangement of the film.", "r²SCAN": 1.11, "LAK": 1.17, "HSE06": 1.19}, {"member": "cell 8, site 132, Zn 39 (3 O)", "note": "Its form leaves a lasting rearrangement of the film.", "r²SCAN": 1.07, "LAK": 1.1, "HSE06": 1.16}]}, {"quantity": "the In 3d shift of a metal with a share of the trapped electrons at charge 0, with the hole, in eV", "methods_and_checks": ["Plane-wave PAW DFT in VASP 6.6.1, with the potentials In_d, Ga_d_GW, Zn, O and H, at 450 eV, in a periodic amorphous cell of about 72 metal atoms, made self-consistent at the one k-point (¼, ¼, ¼). Each run begins with a rough one in PBEsol, which in a charged cell gives a BRMIX warning, as it starts from neutral atoms. Every run is a single point at a structure that r²SCAN relaxed in our DFT code, in a cell that a learned potential had quenched. A defect's structure is a minimum from a search about one site. It needn't be the lowest there, nor its charge the stable one. Its O are matched to the perfect film's by the least movement, which also names any vacant site, and a distance from the defect is from the nearest of that site and its H. r²SCAN and LAK are meta-GGAs, and HSE06 is a screened hybrid. A shift is a core electron's binding energy, as XPS sees it, less its element's mean in the perfect cell. An initial-state shift has no hole, and is that of the depth of r²SCAN's 1s level, for the metals too. A shift with the hole comes from the cost in total energy of taking an electron from one atom's O 1s, In 3d, Ga 2p or Zn 2p shell and out of the cell, while the valence electrons relax, without spin, and the atoms and the other core electrons are held. That cost less the 1s level's depth is set against its mean over eight O, or two atoms of that metal, drawn at random from the perfect cell, and the difference is added to the initial-state shift. A defect's cell is aligned with the perfect one on the levels of the half of the atoms that lie furthest from the defect. The atoms described are any hydroxyl's O, the nearest metal to any H on metal and, where electrons are trapped, the nearby metal or pair of metals whose spheres gain most s electrons in r²SCAN. Beside an H, those must also match the metals that hold the electrons in our DFT code. If that leaves no O or no metal, the most changed one is added, which is that within 4 Å whose 1s level the defect moves most, up or down. In, Ga and Zn count as bonded to O within 2.65, 2.35 and 2.5 Å, and to H within 2.45, 2.2 and 2.25, and H to O within 1.3. An initial-state shift can have the wrong sign beside a defect: in our first 450 or so defects, r²SCAN's hole added 0.4 to 1.0 eV at a hydroxyl, and took 0.3 to 1.0 eV from a metal with trapped electrons, 0.2 ± 0.1 from a hydride's metal and 0.1 ± 0.2 from an O beside a vacancy. The few drawn atoms leave the zero of the shifts with a hole unsure by about 0.04 eV, or 8% of a shift of 0.5 eV. In five defects' cells, a cutoff of 600 eV or four k-points moved r²SCAN's shifts by at most 0.01 eV, or 2% of their mean size. Between gases, such shifts were within about 5% of those of PySCF with all electrons, though each metal had only two or three gases. No larger cell was tried, and no second code has repeated a film. Against hydroxyls' measured O 1s shifts in eight crystalline hydroxides and oxyhydroxides, r²SCAN's were 14% (0.16 eV) off on average, mostly too small, which passes our bar of 25%. LAK's and HSE06's were 12% off. In amorphous InGaZnO₄, ZnGa₂O₄ and ZnAl₂O₄, seven separations of O 1s from a metal's line, less the same in that metal's own oxide, were 92% (0.23 eV) off in r²SCAN, which misses that bar, though the sources themselves scatter by 0.1 to 0.3 eV. The shifts of metal–metal bonds in GaSe and InSe had the right sign and were 33% too small, but are too few for a test. No shift at a vacancy or a hydride was checked."], "members": [{"member": "cell 1, site 139, In 2 (4 O)", "LAK": -0.2, "HSE06": -0.28}, {"member": "cell 3, site 127, In 2 (5 O)", "LAK": -0.09, "HSE06": -0.16}, {"member": "cell 4, site 91, In 3 (4 O)", "note": "Its form is shallow in r²SCAN, and may ionise in a larger cell.", "r²SCAN": -0.73, "LAK": -0.72, "HSE06": -0.88}, {"member": "cell 6, site 96, In 6 (4 O)", "note": "Its form is shallow in r²SCAN, and may ionise in a larger cell.", "LAK": -0.58, "HSE06": -0.68}, {"r²SCAN": 0.14, "LAK": 0.15}]}, {"quantity": "the Zn 2p shift of a metal with a share of the trapped electrons at charge 0, with the hole, in eV", "methods_and_checks": ["Plane-wave PAW DFT in VASP 6.6.1, with the potentials In_d, Ga_d_GW, Zn, O and H, at 450 eV, in a periodic amorphous cell of about 72 metal atoms, made self-consistent at the one k-point (¼, ¼, ¼). Each run begins with a rough one in PBEsol, which in a charged cell gives a BRMIX warning, as it starts from neutral atoms. Every run is a single point at a structure that r²SCAN relaxed in our DFT code, in a cell that a learned potential had quenched. A defect's structure is a minimum from a search about one site. It needn't be the lowest there, nor its charge the stable one. Its O are matched to the perfect film's by the least movement, which also names any vacant site, and a distance from the defect is from the nearest of that site and its H. r²SCAN and LAK are meta-GGAs, and HSE06 is a screened hybrid. A shift is a core electron's binding energy, as XPS sees it, less its element's mean in the perfect cell. An initial-state shift has no hole, and is that of the depth of r²SCAN's 1s level, for the metals too. A shift with the hole comes from the cost in total energy of taking an electron from one atom's O 1s, In 3d, Ga 2p or Zn 2p shell and out of the cell, while the valence electrons relax, without spin, and the atoms and the other core electrons are held. That cost less the 1s level's depth is set against its mean over eight O, or two atoms of that metal, drawn at random from the perfect cell, and the difference is added to the initial-state shift. A defect's cell is aligned with the perfect one on the levels of the half of the atoms that lie furthest from the defect. The atoms described are any hydroxyl's O, the nearest metal to any H on metal and, where electrons are trapped, the nearby metal or pair of metals whose spheres gain most s electrons in r²SCAN. Beside an H, those must also match the metals that hold the electrons in our DFT code. If that leaves no O or no metal, the most changed one is added, which is that within 4 Å whose 1s level the defect moves most, up or down. In, Ga and Zn count as bonded to O within 2.65, 2.35 and 2.5 Å, and to H within 2.45, 2.2 and 2.25, and H to O within 1.3. An initial-state shift can have the wrong sign beside a defect: in our first 450 or so defects, r²SCAN's hole added 0.4 to 1.0 eV at a hydroxyl, and took 0.3 to 1.0 eV from a metal with trapped electrons, 0.2 ± 0.1 from a hydride's metal and 0.1 ± 0.2 from an O beside a vacancy. The few drawn atoms leave the zero of the shifts with a hole unsure by about 0.04 eV, or 8% of a shift of 0.5 eV. In five defects' cells, a cutoff of 600 eV or four k-points moved r²SCAN's shifts by at most 0.01 eV, or 2% of their mean size. Between gases, such shifts were within about 5% of those of PySCF with all electrons, though each metal had only two or three gases. No larger cell was tried, and no second code has repeated a film. Against hydroxyls' measured O 1s shifts in eight crystalline hydroxides and oxyhydroxides, r²SCAN's were 14% (0.16 eV) off on average, mostly too small, which passes our bar of 25%. LAK's and HSE06's were 12% off. In amorphous InGaZnO₄, ZnGa₂O₄ and ZnAl₂O₄, seven separations of O 1s from a metal's line, less the same in that metal's own oxide, were 92% (0.23 eV) off in r²SCAN, which misses that bar, though the sources themselves scatter by 0.1 to 0.3 eV. The shifts of metal–metal bonds in GaSe and InSe had the right sign and were 33% too small, but are too few for a test. No shift at a vacancy or a hydride was checked."], "members": [{"member": "cell 1, site 99, Zn 52 (3 O)", "r²SCAN": 0.37, "LAK": 0.33, "HSE06": 0.33}, {"r²SCAN": 0.3, "LAK": 0.25, "HSE06": 0.27}, {"member": "cell 3, site 112, Zn 54 (3 O)", "r²SCAN": 0.08, "LAK": 0.07, "HSE06": 0.03}, {"r²SCAN": -0.08}, {"member": "cell 3, site 127, Zn 65 (3 O)", "r²SCAN": 0.32, "LAK": 0.3, "HSE06": 0.3}, {"member": "cell 4, site 107, Zn 34 (3 O)", "note": "Its form leaves a lasting rearrangement of the film.", "r²SCAN": 0.32, "LAK": 0.3}, {"member": "cell 4, site 107, Zn 48 (3 O)", "note": "Its form leaves a lasting rearrangement of the film.", "r²SCAN": -0.16, "LAK": -0.21, "HSE06": -0.21}, {"member": "cell 4, site 70, Zn 61 (3 O)", "note": "Its form leaves a lasting rearrangement of the film.", "r²SCAN": 0.06, "LAK": 0.02, "HSE06": 0.0}, {"note": "Its form is shallow in r²SCAN, and may ionise in a larger cell.", "r²SCAN": -0.51, "LAK": -0.59, "HSE06": -0.72}, {"note": "Its form is shallow in r²SCAN, and may ionise in a larger cell.", "r²SCAN": -0.28, "LAK": -0.33, "HSE06": -0.47}, {"LAK": 0.1, "HSE06": 0.06}, {"member": "cell 5, site 132, Zn 48 (3 O)", "r²SCAN": 0.0, "LAK": -0.01, "HSE06": -0.08}, {"member": "cell 5, site 132, Zn 63 (3 O)", "r²SCAN": -0.05, "LAK": -0.05}, {"member": "cell 6, site 112, Zn 34 (3 O)", "r²SCAN": -0.06, "LAK": -0.1}, {"member": "cell 6, site 112, Zn 63 (3 O)", "r²SCAN": -0.04, "LAK": -0.07}, {"member": "cell 6, site 124, Zn 31 (3 O)", "r²SCAN": 0.05, "LAK": 0.04, "HSE06": 0.0}, {"member": "cell 7, site 102, Zn 49 (2 O)", "r²SCAN": 0.2, "LAK": 0.15, "HSE06": 0.14}, {"member": "cell 7, site 73, Zn 38 (3 O)", "r²SCAN": 0.44, "LAK": 0.44, "HSE06": 0.4}, {"member": "cell 7, site 73, Zn 66 (3 O)", "r²SCAN": -0.22, "LAK": -0.28, "HSE06": -0.31}, {"member": "cell 7, site 91, Zn 63 (3 O)", "r²SCAN": -0.03, "LAK": -0.07}, {"note": "Its form leaves a lasting rearrangement of the film.", "r²SCAN": 0.01, "LAK": 0.01, "HSE06": -0.01}, {"member": "cell 8, site 132, Zn 29 (3 O)", "r²SCAN": 0.27, "HSE06": 0.26}, {"member": "cell 8, site 78, Zn 58 (3 O)", "r²SCAN": 0.04, "LAK": 0.01, "HSE06": 0.02}]}, {"quantity": "the Ga 2p shift of a metal that gains s electrons but holds little of the trapped ones at charge 0, with the hole, in eV", "methods_and_checks": ["Plane-wave PAW DFT in VASP 6.6.1, with the potentials In_d, Ga_d_GW, Zn, O and H, at 450 eV, in a periodic amorphous cell of about 72 metal atoms, made self-consistent at the one k-point (¼, ¼, ¼). Each run begins with a rough one in PBEsol, which in a charged cell gives a BRMIX warning, as it starts from neutral atoms. Every run is a single point at a structure that r²SCAN relaxed in our DFT code, in a cell that a learned potential had quenched. A defect's structure is a minimum from a search about one site. It needn't be the lowest there, nor its charge the stable one. Its O are matched to the perfect film's by the least movement, which also names any vacant site, and a distance from the defect is from the nearest of that site and its H. r²SCAN and LAK are meta-GGAs, and HSE06 is a screened hybrid. A shift is a core electron's binding energy, as XPS sees it, less its element's mean in the perfect cell. An initial-state shift has no hole, and is that of the depth of r²SCAN's 1s level, for the metals too. A shift with the hole comes from the cost in total energy of taking an electron from one atom's O 1s, In 3d, Ga 2p or Zn 2p shell and out of the cell, while the valence electrons relax, without spin, and the atoms and the other core electrons are held. That cost less the 1s level's depth is set against its mean over eight O, or two atoms of that metal, drawn at random from the perfect cell, and the difference is added to the initial-state shift. A defect's cell is aligned with the perfect one on the levels of the half of the atoms that lie furthest from the defect. The atoms described are any hydroxyl's O, the nearest metal to any H on metal and, where electrons are trapped, the nearby metal or pair of metals whose spheres gain most s electrons in r²SCAN. Beside an H, those must also match the metals that hold the electrons in our DFT code. If that leaves no O or no metal, the most changed one is added, which is that within 4 Å whose 1s level the defect moves most, up or down. In, Ga and Zn count as bonded to O within 2.65, 2.35 and 2.5 Å, and to H within 2.45, 2.2 and 2.25, and H to O within 1.3. An initial-state shift can have the wrong sign beside a defect: in our first 450 or so defects, r²SCAN's hole added 0.4 to 1.0 eV at a hydroxyl, and took 0.3 to 1.0 eV from a metal with trapped electrons, 0.2 ± 0.1 from a hydride's metal and 0.1 ± 0.2 from an O beside a vacancy. The few drawn atoms leave the zero of the shifts with a hole unsure by about 0.04 eV, or 8% of a shift of 0.5 eV. In five defects' cells, a cutoff of 600 eV or four k-points moved r²SCAN's shifts by at most 0.01 eV, or 2% of their mean size. Between gases, such shifts were within about 5% of those of PySCF with all electrons, though each metal had only two or three gases. No larger cell was tried, and no second code has repeated a film. Against hydroxyls' measured O 1s shifts in eight crystalline hydroxides and oxyhydroxides, r²SCAN's were 14% (0.16 eV) off on average, mostly too small, which passes our bar of 25%. LAK's and HSE06's were 12% off. In amorphous InGaZnO₄, ZnGa₂O₄ and ZnAl₂O₄, seven separations of O 1s from a metal's line, less the same in that metal's own oxide, were 92% (0.23 eV) off in r²SCAN, which misses that bar, though the sources themselves scatter by 0.1 to 0.3 eV. The shifts of metal–metal bonds in GaSe and InSe had the right sign and were 33% too small, but are too few for a test. No shift at a vacancy or a hydride was checked."], "members": [{"member": "cell 3, site 112, Ga 17 (3 O)", "r²SCAN": 0.69, "LAK": 0.71}, {"member": "cell 4, site 91, Ga 26 (4 O)", "note": "Its form is shallow in r²SCAN, and may ionise in a larger cell.", "r²SCAN": -0.19, "LAK": -0.25, "HSE06": -0.22}]}, {"quantity": "the In 3d shift of the most changed metal within 4 Å at charge +2, with the hole, in eV", "methods_and_checks": ["Plane-wave PAW DFT in VASP 6.6.1, with the potentials In_d, Ga_d_GW, Zn, O and H, at 450 eV, in a periodic amorphous cell of about 72 metal atoms, made self-consistent at the one k-point (¼, ¼, ¼). Each run begins with a rough one in PBEsol, which in a charged cell gives a BRMIX warning, as it starts from neutral atoms. Every run is a single point at a structure that r²SCAN relaxed in our DFT code, in a cell that a learned potential had quenched. A defect's structure is a minimum from a search about one site. It needn't be the lowest there, nor its charge the stable one. Its O are matched to the perfect film's by the least movement, which also names any vacant site, and a distance from the defect is from the nearest of that site and its H. r²SCAN and LAK are meta-GGAs, and HSE06 is a screened hybrid. A shift is a core electron's binding energy, as XPS sees it, less its element's mean in the perfect cell. An initial-state shift has no hole, and is that of the depth of r²SCAN's 1s level, for the metals too. A shift with the hole comes from the cost in total energy of taking an electron from one atom's O 1s, In 3d, Ga 2p or Zn 2p shell and out of the cell, while the valence electrons relax, without spin, and the atoms and the other core electrons are held. That cost less the 1s level's depth is set against its mean over eight O, or two atoms of that metal, drawn at random from the perfect cell, and the difference is added to the initial-state shift. A defect's cell is aligned with the perfect one on the levels of the half of the atoms that lie furthest from the defect. The atoms described are any hydroxyl's O, the nearest metal to any H on metal and, where electrons are trapped, the nearby metal or pair of metals whose spheres gain most s electrons in r²SCAN. Beside an H, those must also match the metals that hold the electrons in our DFT code. If that leaves no O or no metal, the most changed one is added, which is that within 4 Å whose 1s level the defect moves most, up or down. In, Ga and Zn count as bonded to O within 2.65, 2.35 and 2.5 Å, and to H within 2.45, 2.2 and 2.25, and H to O within 1.3. An initial-state shift can have the wrong sign beside a defect: in our first 450 or so defects, r²SCAN's hole added 0.4 to 1.0 eV at a hydroxyl, and took 0.3 to 1.0 eV from a metal with trapped electrons, 0.2 ± 0.1 from a hydride's metal and 0.1 ± 0.2 from an O beside a vacancy. The few drawn atoms leave the zero of the shifts with a hole unsure by about 0.04 eV, or 8% of a shift of 0.5 eV. In five defects' cells, a cutoff of 600 eV or four k-points moved r²SCAN's shifts by at most 0.01 eV, or 2% of their mean size. Between gases, such shifts were within about 5% of those of PySCF with all electrons, though each metal had only two or three gases. No larger cell was tried, and no second code has repeated a film. Against hydroxyls' measured O 1s shifts in eight crystalline hydroxides and oxyhydroxides, r²SCAN's were 14% (0.16 eV) off on average, mostly too small, which passes our bar of 25%. LAK's and HSE06's were 12% off. In amorphous InGaZnO₄, ZnGa₂O₄ and ZnAl₂O₄, seven separations of O 1s from a metal's line, less the same in that metal's own oxide, were 92% (0.23 eV) off in r²SCAN, which misses that bar, though the sources themselves scatter by 0.1 to 0.3 eV. The shifts of metal–metal bonds in GaSe and InSe had the right sign and were 33% too small, but are too few for a test. No shift at a vacancy or a hydride was checked."], "members": [{"member": "cell 3, site 127, In 2 (5 O)", "r²SCAN": 0.66, "LAK": 0.69}, {"member": "cell 3, site 132, In 5 (5 O)", "note": "Its form leaves a lasting rearrangement of the film.", "r²SCAN": 0.53, "LAK": 0.55, "HSE06": 0.6}, {"member": "cell 4, site 91, In 4 (5 O)", "note": "Its form leaves a lasting rearrangement of the film.", "r²SCAN": 0.14, "HSE06": 0.14}, {"member": "cell 5, site 132, In 6 (5 O)", "r²SCAN": 0.66, "LAK": 0.69, "HSE06": 0.69}, {"member": "cell 6, site 96, In 6 (4 O)", "note": "Its form leaves a lasting rearrangement of the film.", "r²SCAN": 0.67, "LAK": 0.67}, {"note": "Its form leaves a lasting rearrangement of the film.", "r²SCAN": 0.16, "LAK": 0.19, "HSE06": 0.17}]}]}